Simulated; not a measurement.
{"formula": "Ba2Sr2Bi2S", "space_group": "I4/mmm", "property": "refractive index and optical absorption", "method": {"name": "r²SCAN with spin–orbit coupling, by independent particles, with the shift that would give HSE06's gap without the coupling, and without excitons, local fields or phonons", "program": "dft", "known_error": "In our tests it missed 15 measured gaps of compounds of Tl, Pb or Bi by 0.4 eV on average, mostly too low, and eight refractive indices were 4% too high."}, "notes": ["Each transition is smeared by 0.1 eV, which limits how well an onset is placed.", "The remaining notes are on the crystal's structure and ground state.", "The ground state's two gaps alone don't show whether spin–orbit coupling has inverted the bands.", "Without spin–orbit coupling, the gap in r²SCAN+rVV10 of a compound of Pb, Bi or Po can be far wider than the real one, as it is in PbTe and Bi₂Te₃.", "With spin–orbit coupling a gap in r²SCAN+rVV10 is usually too narrow, unless the bands are inverted, so it needn't be nearer the real one than the gap without."], "values": {"refractive_index_at_long_wavelengths": 3.1, "electronic_permittivity": 9.62, "refractive_index_at_589_nm": 3.46, "refractive_index_at_589_nm_by_polarisation": {"across c": 3.42, "along c": 3.58}, "birefringence_at_long_wavelengths": 0.249, "birefringence_at_589_nm": 0.16, "abbe_number": null, "onset_of_direct_absorption_at_1_per_μm_eV": 0.77, "onset_above_band_gap_eV": 0.11, "onset_of_direct_absorption_at_10_per_μm_eV": 1.51, "direct_absorption_at_589_nm_per_μm": 24, "efficiency_of_an_ideal_solar_cell_0.5_μm_thick_by_direct_absorption_percent": 20.1}, "structure": {"cell": {"a": 5.515, "c": 18.292}, "sites": [["Ba", "4e", 0, 0, 0.1749], ["Sr", "4c", 0, 0.5, 0], ["Bi", "4e", 0, 0, 0.3694], ["S", "2a", 0, 0, 0]], "relaxed_in": "r²SCAN+rVV10", "starting_structure": "a calculated one from the Alexandria database"}, "ground_state": {"method": "r²SCAN+rVV10", "program": "dft", "energy_above_hull_meV_per_atom": 17, "magnetic_order": "none"}, "notes_on_the_results": {"notes": ["Every transition is moved up by 0.18 eV, which without the coupling would make the least direct gap 1.17 eV, as in HSE06. The coupling narrows r²SCAN's least direct gap by 0.49 eV, to 0.50 eV, which the shift makes 0.68 eV. It narrows r²SCAN's band gap by 0.41 eV, and the same change turns the 1.07 eV in HSE06 into 0.66 eV.", "Some polarisation reaches 1 per μm at 0.73 eV, and at 1.05 eV all of them do, a spread of 0.32 eV. By axis, it is first reached at 0.73 eV across c and 1.05 eV along c.", "Up to 8 eV, the mean ε₂, smoothed, has a peak of 10 at 3.7 eV.", "Light of 589 nm lies above the direct gap, so the index there is the real part of a complex one, which we haven't tested and which can change fast with the wavelength. The mean index doesn't rise from 656 nm to 486, where it is 3.38 and 2.96, so it has no Abbe number.", "Sunlight (AM1.5G) offers 61.1 mA/cm² above the band gap of 0.66 eV, of which a film 500 nm thick on a mirror, with no reflection at its front, absorbs 56.3. With only the radiative loss of a perfect absorber with that gap, a film's efficiency would be 20.1%.", "Without the coupling, by the same functional and shift, absorption would reach 1 per μm at 1.20 eV, which is 0.13 eV above its band gap of 1.07 eV; the spread between polarisations would be 0.26 eV; at 589 nm the absorption would be 20 per μm and the index 3.62; a film's efficiency would be 28.4%."]}, "run_times": {"this_property": ["r²SCAN single point, 2 runs (7 atoms): 9 s (32 k-points) and 13 s (147 k-points) on 4 vCPUs (AMD EPYC).", "r²SCAN single point with band energies, 4 runs (7 atoms, 100 k-points): from 12 s (bands at 6 k-points) to 22 s (bands at 59 k-points) on 4 vCPUs (AMD EPYC), summing to 60 s.", "HSE06 single point with band energies (7 atoms, 75 k-points, bands at 2 k-points): 34 s on 16 vCPUs (AMD EPYC).", "r²SCAN+SOC single point with band energies (7 atoms, 75 k-points, with a search for the band edges over many further k-points): 10 s on 16 vCPUs (AMD EPYC).", "r²SCAN+SOC ground state and band symmetries (7 atoms, 6×6×6 k-mesh): 47 s on 16 vCPUs (AMD EPYC).", "r²SCAN+SOC single point with independent-particle optics (7 atoms, 147 k-points, 9,408-point k-mesh for the optics, 134 empty bands): 46 min on 32 vCPUs (AMD EPYC).", "r²SCAN single point with independent-particle optics (7 atoms, 147 k-points, 9,408-point k-mesh for the optics, 67 empty bands): 3.2 min on 16 vCPUs (AMD EPYC).", "r²SCAN single point with independent-particle optics (7 atoms, 147 k-points, 67 empty bands): 1.8 min on 4 vCPUs (AMD EPYC).", "Together these used 26 vCPU-hours."]}}